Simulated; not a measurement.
{"formula": "NaLi3Zr2S6", "space_group": "C2/m", "property": "spin–orbit splittings at the band edges", "method": {"name": "r²SCAN with spin–orbit coupling", "program": "dft", "known_error": "In our tests on 11 semiconductors with no atom heavier than tellurium, r²SCAN's split-off energies were typically 5% under the measured ones (in Carrier and Wei, arXiv:cond-mat/0403409), while its gaps are usually too narrow, and its spin splittings have had only one test against measurement (Sakano et al., arXiv:1205.3005)."}, "notes": ["The bands, and so the gap, were made self-consistent with spin–orbit coupling, with no atom moved.", "The crystal has an inversion, which with time reversal keeps every level twofold, so no band's spins are split.", "Coordinates of k are in the reciprocal axes of the conventional cell.", "The remaining notes are on the crystal's structure and ground state.", "The gap in r²SCAN is typically 20 to 30% too narrow, by our tests."], "values": {"r²SCAN_gap_without_the_coupling_eV": 1.55, "r²SCAN_gap_with_the_coupling_eV": 1.55, "valence_top_at": "near k = (0.75, 0.06, 0.42)", "conduction_bottom_at": "zone-boundary point k = (1, 0, 0)", "valence_spin_splitting_meV": 0, "valence_spin_splitting_coefficient_α_eV_Å": 0, "conduction_spin_splitting_meV": 0, "conduction_spin_splitting_coefficient_α_eV_Å": 0}, "structure": {"cell": {"a": 16.221, "b": 3.728, "c": 7.66, "beta": 102.41}, "sites": [["Na", "2a", 0, 0, 0], ["Li", "2c", 0, 0, 0.5], ["Li", "4i", 0.3392, 0, 0.1697], ["Zr", "4i", 0.3443, 0, 0.6728], ["S", "4i", 0.1707, 0, 0.5721], ["S", "4i", 0.1763, 0, 0.1089], ["S", "4i", 0.4954, 0, 0.7317]], "relaxed_in": "r²SCAN", "starting_structure": "a calculated one from the Alexandria database"}, "ground_state": {"method": "r²SCAN", "program": "dft", "energy_above_hull_meV_per_atom": 42, "magnetic_order": "none"}, "notes_on_the_results": {"notes": ["Without the coupling, neither edge is a threefold level that lies clear of the other bands, so no split-off energy is given."]}, "run_times": {"this_property": ["r²SCAN+SOC single point with band energies (12 atoms, 36 k-points, with a search for the band edges over many further k-points): 7 s on 16 vCPUs (Intel Xeon)."]}}